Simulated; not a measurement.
{"material": "amorphous Ge₁₃S₅₀Te₃₇", "nominal_atomic_percent": {"Ge": 13.0, "S": 50.0, "Te": 37.0}, "how_its_cells_were_made": "A learned potential (a NEP) cooled 6 melts of about 100 atoms (starting temperature 1200 K) at 0.7 K/ps, under 0.3 GPa, and another, PET-MAD, annealed them. VASP, in r²SCAN+rVV10 without spin, then relaxed each glass's atoms and volume at 0 K. The melts were cooled under a load, which was chosen to bring six trial glasses near their measured densities. So fast a quench leaves more disorder than a real glass has, and the composition may really crystallise or unmix.", "cell": "Number 5 of 5. One cell's values scatter about the glass's.", "atoms_in_the_cell": {"Ge": 13, "S": 50, "Te": 37}, "structure": {"method": "A learned potential's quench, last relaxed in r²SCAN+rVV10 by our DFT code.", "cubic_cell_side_angstrom": 14.571, "positions_angstrom": {"Ge": [[8.39, 0.23, 10.86], [1.96, 1.03, 2.42], [1.31, 2.39, 14.01], [4.29, 5.84, 3.15], [2.69, 12.36, 2.62], [3.51, 7.58, 9.66], [3.86, 6.59, 6.42], [4.62, 9.83, 7.14], [8.21, 3.07, 11.53], [6.37, 8.1, 4.66], [13.25, 8.57, 7.11], [4.09, 3.29, 1.17], [13.23, 5.7, 6.17]], "S": [[2.08, 13.2, 4.6], [12.99, 3.82, 7.32], [9.91, 5.58, 1.06], [8.58, 2.09, 9.59], [11.63, 7.28, 6.19], [0.59, 2.54, 1.55], [6.25, 3.87, 1.2], [12.58, 0.81, 6.32], [8.65, 14.24, 1.32], [2.04, 11.99, 7.9], [2.96, 5.3, 4.87], [12.75, 13.44, 5.74], [3.79, 2.13, 3.1], [5.79, 13.25, 3.8], [4.72, 8.02, 3.13], [6.34, 10.07, 5.69], [0.77, 0.14, 4.06], [10.42, 14.0, 11.07], [2.76, 2.02, 8.77], [1.11, 4.53, 13.44], [1.15, 0.78, 9.04], [1.58, 8.67, 9.53], [3.13, 5.32, 1.33], [13.79, 4.66, 4.27], [1.16, 9.37, 3.47], [14.48, 6.2, 3.1], [4.83, 11.7, 2.81], [3.45, 5.71, 8.39], [13.77, 10.47, 6.01], [12.7, 1.97, 10.0], [3.96, 11.99, 7.14], [0.23, 0.94, 12.81], [3.01, 8.64, 6.23], [5.22, 9.01, 9.14], [0.26, 6.98, 7.04], [2.48, 13.93, 1.05], [7.66, 1.28, 12.75], [4.02, 11.5, 13.76], [6.18, 4.56, 3.16], [10.05, 4.09, 12.29], [12.94, 9.15, 9.25], [3.58, 2.11, 13.94], [8.3, 7.58, 3.71], [6.54, 4.52, 11.47], [1.53, 10.57, 1.85], [13.77, 9.78, 4.06], [8.46, 10.98, 2.58], [6.09, 6.48, 6.18], [12.86, 7.25, 2.42], [7.21, 12.05, 12.17]], "Te": [[12.44, 1.33, 13.88], [11.52, 0.34, 8.64], [11.75, 4.12, 9.43], [3.81, 6.57, 12.0], [11.78, 10.02, 0.77], [9.03, 12.62, 6.92], [10.0, 8.67, 11.7], [9.11, 9.93, 7.74], [9.9, 11.11, 10.1], [0.14, 7.61, 13.49], [8.88, 5.87, 13.55], [7.01, 5.84, 9.5], [6.5, 0.45, 2.32], [9.66, 9.58, 4.1], [9.33, 3.4, 6.66], [0.91, 4.61, 11.04], [12.21, 6.46, 0.2], [9.91, 4.3, 4.16], [12.54, 12.53, 1.67], [6.01, 8.14, 12.61], [14.36, 10.23, 12.72], [2.19, 10.17, 11.36], [1.86, 13.21, 9.98], [12.59, 11.55, 9.31], [3.54, 1.41, 6.57], [6.04, 0.38, 7.0], [11.34, 2.32, 2.93], [4.92, 9.46, 0.13], [6.61, 3.06, 6.54], [6.55, 13.17, 10.05], [9.61, 1.85, 0.87], [11.59, 13.35, 13.72], [13.25, 6.18, 11.32], [10.66, 12.77, 4.64], [5.89, 13.03, 13.93], [9.08, 10.26, 0.31], [9.54, 6.88, 9.61]]}}, "density": {"method": "The volume that VASP's r²SCAN+rVV10 gave after the learned potential's quench.", "known_error": "It was about 4% under the measured density in 32 chalcogenide glasses and films.", "g_per_cm3": 3.9}, "thermal_conductivity": {"method": "Calculated by the harmonic theory of Allen and Feldman, in r²SCAN+rVV10 without spin, by our plane-wave PAW DFT code. That relaxed the cell's atoms again at its volume, to 0.003 eV/Å, and found its force constants by perturbation theory, at 300 eV and Γ. They were interpolated to 4×4×4 wavevectors, with the long-ranged forces of the Born charges. A mode's diffusivity sums its couplings to the others by the heat flux, and we gave that sum's delta function a Gaussian's standard deviation of 0.45 meV, which is four spacings of the lower half of the modes. The modes have Bose–Einstein statistics, and the structure is frozen at every temperature. Anharmonicity, the long free paths of sound waves, any electrons' heat and a film's interfaces are left out.", "known_error": "It usually reads low, and it failed its check on changes. For about 35 chalcogenide glasses and films at room temperature, it gave a median of about 0.75 of the measured value, and 0.6 to 1.15 for eight in ten. Most bulk selenides read about 0.7, as did Ge₂Sb₂Te₅, the best-measured film, while one laboratory's films and two Te-rich glasses mostly read high. It followed the changes among bulk Ge–Ga–Se glasses, but among like tellurides it did worse than assuming none. Other temperatures are unchecked, and many such glasses soften or crystallise below 600 K.", "cautions": ["Some of these results are doubtful; see the notes after them."], "at_300_k_w_per_m_k": 0.13, "along_x_y_and_z_at_300_k_w_per_m_k": [0.103, 0.15, 0.138], "by_temperature_w_per_m_k": {"100 K": 0.118, "150 K": 0.125, "200 K": 0.128, "250 K": 0.129, "300 K": 0.13, "400 K": 0.131, "500 K": 0.132, "600 K": 0.132}, "notes_on_the_results": {"cautions": ["In this cell, some interpolated modes away from Γ are imaginary, and are left out."]}}, "dielectric_response": {"method": "Perturbation theory in r²SCAN+rVV10 by our DFT code, on one shifted k-point, with the ions' part from the harmonic modes at Γ. One soft mode can dominate that part in a cell.", "known_error": "These weren't checked against measurements, and defect levels in a quenched cell's gap can inflate them. In 99 chalcogenide cells the electronic constant was a median 6% above that of a method in VASP, and the static one 9%.", "electronic_dielectric_constant": 8.04, "static_dielectric_constant": 13.2, "mean_born_charges_e": {"Ge": 2.64, "S": -1.07, "Te": 0.52}}, "notes_on_the_results": {"remarks": ["One melt gave no relaxation. The relaxation stalled."]}, "run_times": ["r²SCAN+rVV10 relaxation, perturbation theory with a field and Allen–Feldman sums in our DFT code (100 atoms): 1,025 s on 16 vCPUs (AMD EPYC)."]}